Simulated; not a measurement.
{"property": "migration barrier of a dopant or an impurity", "host": "Si3N4", "host_structure": "β-phase", "guest": "S", "defect": "interstitial S", "charge": -2, "unpaired_electrons": 0, "choice_of_charge": "A rough first look in r²SCAN tried the charges +2, 0 and −2. This one was taken as the lowest of those over part of the gap. It needn't be the stable one at a given Fermi level.", "definition": "The highest point of the lowest path that was found on which the guest can travel without end in at least one direction, counted from the defect's lowest form (a form is a relaxed local minimum), at a fixed charge and spin. As for diffusion in equilibrium, the path needn't pass through that form, though a guest that starts there has to get out of it first. The guest may take a host atom's site while that atom stays beside it (within 3.3 Å for the lowest form, unless the path has a lower one, and about 4.3 Å on the way, or 0.3 Å more in the larger cell). It leaves out the energy to form the defect, and any trapping at others.", "method": "Plane-wave PAW DFT in our DFT code, on the host's r²SCAN lattice, with the supercell fixed and all atoms free. Forms were relaxed from many starts and joined by climbing-image elastic bands, in r²SCAN at 420 eV, in 126 sites with one mean-value k-point. The search then went on from its low forms and hops in 280 sites with the Γ point. In all it took 94 relaxations and 64 bands in r²SCAN. r²SCAN's barrier is from single points on the deciding structures, at 520 eV with one mean-value k-point. HSE06's adds to each of those the change from r²SCAN to HSE06 in the 126-site cell, where both relaxed the forms and the bands. HSE06 had no search of its own. The barrier has no spin polarisation. Single points at 420 eV, with the searches' k-points, then tested the lowest form and the highest saddle against r²SCAN's triplet and, if that lay under 2.5 eV above, against a start with opposite spins. Warnings about magnetism can come from those. A charged cell has a uniform background, and no correction, which would nearly cancel in a barrier. There is no zero-point, thermal, spin–orbit or added dispersion term.", "known_errors": "Against measured barriers of interstitials, r²SCAN missed 13 in covalent semiconductors, mostly silicon, by 0.11 eV on average (at worst 0.75 too low); 5 of H, Li and He in TiO₂, SnO₂ and In₂O₃ by 0.42 eV on average (at worst 1.15 too low); and 10 loosely measured ones, most in nitrides, by 0.43 eV on average (at worst 1.15 too low). HSE06 did about as well. None was of a halogen or in HfO₂, ZrO₂ or Al₂O₃, and a measured barrier can include trapping or be along a harder direction. The search can miss a lower form or path. A second one, with other random starts and twice the effort, moved 3 of 97 barriers by over 0.1 eV. VASP, on the same structures, came within 0.02 eV of 18 r²SCAN barriers of closed-shell defects in hosts with a gap, on average, and 0.11 at worst.", "migration_barrier_eV": {"r2SCAN": 0.1, "HSE06": 0.09}, "r2SCAN_barrier_is_for_travel": "along [0 0 1]", "directions": {"about": "These are r²SCAN's as relaxed, and those by extent count from form A. Directions and planes are in the conventional cell, and stand for their equivalents, which together may span more dimensions than one path does. All but the lowest had a lighter search, and so are upper bounds.", "r2SCAN_barriers_by_extent_of_travel_eV": {"along [0 0 1]": 0.1}}, "path": {"about": "Structures and energies here are r²SCAN's as relaxed, before the final single points, and energies count from form A. A letter stands for all of a form's copies by symmetry, and a hop may be taken either way. Up to five of the lowest forms are listed, with those on the path. Other atoms than those named may lie well off their sites.", "forms": {"A": {"r2SCAN_energy_eV": 0.0, "is": "S between the sites. Nearest to the guest are 3 Si at 2.46 to 2.47 Å, 3 N at 2.68 Å and at least 6 N at 2.94 to 2.95 Å."}, "B": {"r2SCAN_energy_eV": 0.03, "is": "S between the sites. Nearest to the guest are 2 Si at 2.31 to 2.33 Å, 5 N at 2.62 to 2.83 Å and 1 Si at 2.63 Å."}, "C": {"r2SCAN_energy_eV": 3.28, "is": "S 1.0 Å from a site of N, with a displaced N atom 2.3 Å from it. Nearest to the guest are 4 Si at 2.05 to 2.23 Å and 2 N at 2.33 to 2.46 Å."}, "D": {"r2SCAN_energy_eV": 3.91, "is": "S 0.6 Å from a site of N, with a displaced N atom 2.4 Å from it. Nearest to the guest are 3 Si at 1.98 to 2.19 Å and 1 N at 2.44 Å."}, "E": {"r2SCAN_energy_eV": 3.98, "is": "S 0.6 Å from a site of N, with a displaced N atom 2.8 Å from it. Nearest to the guest are 3 Si at 2.06 to 2.16 Å and 1 N at 2.55 Å."}}, "hops": [{"hop": 1, "between": ["A", "B"], "largest_moves": "S by 0.7 Å", "r2SCAN_energies_along_it_eV": [0.0, 0.04, 0.1, 0.07, 0.03], "is_the_highest": true}, {"hop": 2, "between": ["B", "B"], "largest_moves": "S by 0.4 Å", "r2SCAN_energies_along_it_eV": [0.03, 0.05, 0.05, 0.05, 0.03]}], "a_sequence_of_hops_that_repeats": [1, 2, 1], "at_the_highest_saddle": "Nearest to the guest are 2 Si at 2.35 to 2.46 Å, 5 N at 2.65 to 2.79 Å and 2 Si at 2.66 to 2.86 Å."}, "r2SCAN_as_relaxed_by_sites_in_the_supercell_eV": {"126": 0.14, "280": 0.1, "126, for the larger cell's form and saddle": 0.14}, "structures": {"about": "The cells are the host's r²SCAN ones. The atoms are those within 4.5 Å of the guest, in Å from it, as r²SCAN relaxed them. The saddle needn't lie beside the lowest form.", "space_group": "P6_3/m (176)", "conventional_cell_ang": [[7.605, 0.0, 0.0], [-3.803, 6.587, 0.0], [0.0, 0.0, 2.906]], "supercell_ang": [[0.0, 0.0, 14.528], [15.211, 0.0, 0.0], [-7.606, 13.173, 0.0]], "lowest_form": ["S 0.00 0.00 0.00", "Si 2.03 1.39 0.01", "Si -2.22 1.06 0.01", "Si 0.19 -2.46 0.01", "N 2.66 -0.26 0.01", "N -1.11 2.44 0.01", "N -1.56 -2.18 0.01", "N 1.41 2.10 -1.49", "N -2.53 0.17 -1.49", "N 1.11 -2.28 -1.48", "N 1.41 2.10 1.50", "N -2.53 0.17 1.50", "N 1.11 -2.28 1.50", "Si -0.21 2.72 -1.45", "Si 2.46 -1.18 -1.45", "Si -2.25 -1.55 -1.45", "Si -0.21 2.72 1.47", "Si 2.46 -1.18 1.47", "Si -2.25 -1.55 1.47", "N 2.40 -0.20 -2.89", "N -1.04 2.18 -2.89", "N -1.37 -1.99 -2.89", "N 2.40 -0.20 2.91", "N -1.04 2.18 2.91", "N -1.37 -1.99 2.91", "Si 2.22 1.54 -2.89", "Si -2.45 1.15 -2.89", "Si 0.22 -2.70 -2.89", "Si 2.22 1.54 2.91", "Si -2.45 1.15 2.91", "Si 0.22 -2.70 2.91", "N 3.72 2.16 0.01", "N -3.73 2.14 0.01", "N 0.01 -4.31 0.01"], "highest_saddle": ["S 0.00 0.00 0.00", "Si 2.15 -0.88 -0.36", "Si -2.09 -1.24 -0.36", "N 1.13 -2.35 -0.43", "Si 0.15 -2.44 1.03", "N -2.66 0.43 -0.39", "N 1.44 2.34 -0.38", "N -1.55 -2.02 1.13", "N 2.56 0.03 1.12", "Si -0.24 2.83 -0.37", "N -1.15 2.50 1.09", "Si 2.19 1.73 1.07", "N -1.43 -1.87 -1.87", "Si -2.48 1.37 1.06", "N 2.39 0.02 -1.86", "Si 0.18 -2.56 -1.85", "N -1.09 2.40 -1.83", "N 0.99 -1.96 2.51", "Si 2.19 1.74 -1.83", "Si -2.49 1.36 -1.83", "N -2.43 0.39 2.51", "N 1.32 2.19 2.52", "Si 2.40 -0.94 2.52", "Si -2.29 -1.36 2.52", "Si -0.27 2.90 2.52", "N 0.98 -2.00 -3.30", "N -2.44 0.40 -3.28", "Si 2.38 -0.96 -3.27", "N 1.33 2.19 -3.29", "N 3.68 -1.94 -0.39", "Si -2.26 -1.34 -3.27", "N -3.78 -1.97 -0.40", "N -0.05 -4.20 1.10", "Si -0.26 2.88 -3.27"]}, "warnings_in_any_run_including_those_set_aside": {"cutoff_below_recommended": "The cutoff of 420 eV is below the recommended 500 eV.", "neb_end_point": "The last end point is at least 0.082 eV higher than another geometry on the same side of the energy maximum, so the barrier from this end point is underestimated."}, "run_times": ["a first look at one charge, with several r²SCAN relaxations side by side, in our DFT code (127 atoms): 635 s on 16 vCPUs (AMD EPYC).", "a stretch of the search, which is many r²SCAN relaxations and elastic bands, in our DFT code, 4 runs (127 to 281 atoms): 793 to 6,341 s each on 16 vCPUs (AMD EPYC).", "r²SCAN single point, in our DFT code, 2 runs (127 atoms): 21 to 56 s each on 16 vCPUs (AMD EPYC).", "r²SCAN single point, at the higher cutoff and on the finer mesh, in our DFT code, 4 runs (281 atoms): 54 to 63 s each on 16 vCPUs (AMD EPYC).", "relaxations in r²SCAN and then in HSE06, in our DFT code, 2 runs (127 atoms): 83 to 126 s each on 16 vCPUs (AMD EPYC).", "elastic bands in r²SCAN and then in HSE06, with their ends' relaxations, in our DFT code, 2 runs (127 atoms): 306 to 378 s each on 16 vCPUs (AMD EPYC).", "HSE06 single point, in our DFT code (127 atoms): 60 s on 16 vCPUs (AMD EPYC).", "r²SCAN single points that test a closed shell against spin-polarised states, in our DFT code, 3 runs (127 to 281 atoms): 85 to 196 s each on 16 vCPUs (AMD EPYC)."]}